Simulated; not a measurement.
{"formula": "KPuO2(CO3)", "space_group": "P6_3/mmc", "property": "altermagnetism and spin splitting", "method": {"name": "r²SCAN+U (U = 1 eV on Pu)", "program": "dft", "known_error": "Its classing of a given order agreed with a second analysis for all 137 antiferromagnets in our tests, so it is as sure as the calculated order and structure."}, "notes": ["These values belong to the calculated collinear order, which may well not be the real one, and another order would have others.", "The values leave out spin–orbit coupling.", "The remaining notes are on the crystal's structure and ground state.", "The moments on plutonium are the spins alone, without the orbital moment, which opposes the spin and is usually as large or larger. The real moments on plutonium, and their order, may be quite different, or they may vanish.", "With spin–orbit coupling a gap in r²SCAN+U is usually too narrow, so it needn't be nearer the real one than the gap without.", "r²SCAN+U can choose the wrong magnetic order, or give one to a crystal that really has none."], "structure": {"cell": {"a": 5.097, "c": 9.929}, "sites": [["K", "2a", 0, 0, 0], ["Pu", "2c", "1/3", "2/3", 0.25], ["C", "2d", "1/3", "2/3", 0.75], ["O", "4f", "1/3", "2/3", 0.069], ["O", "6h", 0.8121, 0.6242, 0.25]], "relaxed_in": "r²SCAN+U (U = 1 eV on Pu)", "starting_structure": "a measured one from the Crystallography Open Database"}, "values": {"is_altermagnet": false, "largest_spin_moment_within_a_sphere_μB": 2.43}, "ground_state": {"method": "r²SCAN+U", "program": "dft", "energy_above_hull_meV_per_atom": 0, "magnetic_order": "antiferromagnetic"}, "notes_on_the_results": {"notes": ["In the calculated order, spins are opposed in 2/3 of the Pu–Pu pairs at 5.10 Å and in 2/3 at 5.77 Å. The real crystal's pattern can be another.", "It isn't an altermagnet, since a translation takes one spin's atoms to the other's, which makes the two spins' bands the same at every k-point. None of the orders that were searched is one."]}}